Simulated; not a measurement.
{"formula": "Rb2NaAlAs2", "space_group": "Ibam", "property": "relaxed structure and formation energy", "method": {"name": "r²SCAN+rVV10", "program": "dft"}, "notes": ["A learned potential took the relaxation's first steps, and DFT finished it. No distortion of lower symmetry was looked for, except any that an order of spins or orbitals brings, so the crystal may be unstable against one.", "The hull is built from a list of measured and predicted phases of these elements, in the same method. Most of those were relaxed by a learned potential and then loosely by DFT, which in a few left the potential's cell as it was.", "The formation energy is relative to bcc Rb, bcc Na, fcc Al and grey As.", "Our list of phases has no other structure of this formula, so none was compared.", "The gap in r²SCAN+rVV10 is typically 20 to 30% too narrow, by our tests."], "structure": {"cell": {"a": 6.785, "b": 15.429, "c": 6.514}, "sites": [["Rb", "8j", 0.2303, 0.1751, 0], ["Na", "4a", 0, 0, 0.25], ["Al", "4b", 0.5, 0, 0.25], ["As", "8j", 0.2012, 0.4104, 0]], "relaxed_in": "r²SCAN+rVV10", "before_relaxation": {"source": "a calculated one, made by putting other elements into a structure from the Materials Project or the Crystallography Open Database and relaxing it with the learned potential PET-OMat", "space_group": "Ibam", "cell": {"a": 6.946, "b": 15.618, "c": 6.612}, "sites": [["Rb", "8j", 0.2371, 0.1734, 0], ["Na", "4a", 0, 0, 0.25], ["Al", "4b", 0.5, 0, 0.25], ["As", "8j", 0.2001, 0.4112, 0]]}}, "values": {"formation_energy_eV_per_atom": -0.722, "energy_above_hull_meV_per_atom": 0, "cohesive_energy_eV_per_atom": 2.83, "band_gap_eV": 1.56, "gap_is_direct": false, "least_direct_gap_eV": 1.8, "density_g_per_cm3": 3.61, "volume_Å3_per_atom": 28.41, "magnetic_order": "none", "dimensions_of_bonding": 3, "is_polar": false, "nearest_neighbours_Å": {"Al–As": 2.54, "Na–As": 2.95, "Rb–As": 3.46}, "neighbours": {"Rb": "5 As at 3.46 to 3.82 Å, 2 Na at 3.52 Å and 2 Al at 3.65 Å [1 more As at 4.11 Å]", "Na": "4 As at 2.95 Å [NaAs₄ tetrahedron, angles 93 to 124°]", "Al": "4 As at 2.54 Å [AlAs₄ tetrahedron, angles 100 to 115°]", "As": "2 Al at 2.54 Å (80° apart), 2 Na at 2.95 Å and 5 Rb at 3.46 to 3.82 Å"}, "shortest_distances_of_other_pairs_Å": {"Na–Na": 3.26, "Al–Al": 3.26, "Na–Al": 3.39}, "lowest_mixture_of_other_formulas": [{"formula": "Rb3Al2As3", "space_group": "P2_1/m", "share_of_atoms": 0.593, "formation_energy_eV_per_atom": -0.719, "structure_is_by_analogy": true}, {"formula": "Na3As", "space_group": "P6_3/mmc", "share_of_atoms": 0.222, "formation_energy_eV_per_atom": -0.544, "structure_is_from": "the Materials Project"}, {"formula": "Rb6AlAs3", "space_group": "P2_1/m", "share_of_atoms": 0.185, "formation_energy_eV_per_atom": -0.588, "structure_is_by_analogy": true}], "energy_above_that_mixture_meV_per_atom": -65}, "notes_on_the_results": {"notes": ["Through its 4 As, Na shares edges with 2 Na and 2 Al, and corners with 4 Al. Through its 4 As, Al shares edges with 2 Na and 2 Al, and corners with 4 Na. That count leaves out Rb.", "The relaxed crystal is itself among the listed phases, one from OQMD.", "No moments survive from a start with parallel spins.", "The band gap is indirect, from a point near k = (0.38, 0.01, 0) to Γ. The least direct gap lies at Γ. Here k is in the reciprocal axes of the conventional cell."], "on_the_method": {"known_error": "On compounds with a large volume per atom in our tests, it missed measured formation enthalpies by 0.06 eV per atom and volumes by 1.7% on average. Its competing phases and elements may have used any of our builds. Put on one zero, their energies agreed within 0.13 meV per atom in nine of ten, but about one magnetic run in fifty ended in another state."}}, "run_times": {"relaxation_and_ground_state": ["The learned potential PET-MAD, first guess at the structure, which DFT may not use (12 atoms): 10 s on 4 vCPUs (AMD EPYC).", "r²SCAN+rVV10 single point, 2 runs (12 atoms): 10 s (32 k-points, spin-polarised) and 10 s (120 k-points) on 4 vCPUs (AMD EPYC).", "r²SCAN+rVV10 relaxation (12 atoms, 32 k-points, 6 steps): 11 s on 4 vCPUs (AMD EPYC).", "r²SCAN+rVV10 single point with band energies (12 atoms, 32 k-points, bands at 61 k-points): 8 s on 16 vCPUs (AMD EPYC).", "r²SCAN+rVV10 single point with band energies, 2 runs (12 atoms, 32 k-points): 5 s (bands at 15 k-points) and 6 s (bands at 11 k-points) on 4 vCPUs (AMD EPYC).", "Together these used 5.6 vCPU-minutes."]}}